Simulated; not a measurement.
{"formula": "MgGaAlTe3Se", "space_group": "P1", "property": "band gap under pressure", "method": {"name": "r²SCAN+rVV10, from cells of slightly less and more volume with the shape and atoms relaxed, at 0 K", "program": "our DFT code", "known_error": "In our tests of r²SCAN on nine mostly stiff crystals without moments, the gap's dE/d ln V was on average 1.0 eV from the measured one and its dE/dP 7 meV per GPa, though a soft crystal's error per GPa can be many times that."}, "notes": ["The slopes leave out spin–orbit coupling, which can change them.", "The remaining notes are on the crystal's structure and ground state.", "The gap in r²SCAN+rVV10 is typically 20 to 30% too narrow, by our tests.", "With spin–orbit coupling a gap in r²SCAN+rVV10 is usually too narrow, so it needn't be nearer the real one than the gap without."], "values": {"gap_slope_with_pressure_meV_per_GPa": -58.4, "gap_slope_with_log_volume_eV": 1.95, "least_direct_gap_slope_with_log_volume_eV": -1.68, "hydrostatic_bulk_modulus_GPa": 33.4}, "structure": {"cell": {"a": 6.045, "b": 6.12, "c": 7.111, "alpha": 115.19, "beta": 113.92, "gamma": 90.94}, "sites": [["Mg", "1a", 0, 0, 0], ["Ga", "1a", 0.4735, 0.4727, 0.9912], ["Al", "1a", 0.2389, 0.712, 0.4775], ["Te", "1a", 0.0914, 0.5681, 0.7147], ["Te", "1a", 0.5966, 0.1132, 0.7126], ["Te", "1a", 0.8517, 0.858, 0.2654], ["Se", "1a", 0.377, 0.3757, 0.2534]], "relaxed_in": "r²SCAN+rVV10", "starting_structure": "a calculated one from the Open Quantum Materials Database"}, "ground_state": {"method": "r²SCAN+rVV10", "program": "our DFT code", "energy_above_hull_meV_per_atom": 27, "band_gap_eV": 1.93, "band_gap_with_spin_orbit_eV": 1.73, "magnetic_order": "none"}, "repeats": [{"of": "a calculation under pressure", "report": ["This is VASP's calculation of the response to pressure, in r²SCAN+rVV10, after the crystal was relaxed again.", "Under pressure: with 2% less and more volume (steps of 0.02 in ln V), and the shape and atoms relaxed, the pressure changes by +0.70 and −0.63 GPa, which is a bulk modulus of 33.3 GPa.", "The r²SCAN+rVV10 gap changes by −45 meV when squeezed and by +40 meV when stretched, so dE/d ln V is 2.14 eV and dE/dP is −64.3 meV per GPa.", "The least direct gap changes by +33 meV when squeezed and by −34 meV when stretched, so its dE/d ln V is −1.68 eV and its dE/dP is 50.5 meV per GPa.", "To allow for noise, this repeat takes a kink 1.5 times as large as a first run would. It may leave a strained cell's shape less fully relaxed, and doesn't refine its search for the band edges."], "run_times": {"this_calculation": ["The learned potential PET-OMat, finite-difference Hessian to precondition DFT's relaxation, 4 runs (7 atoms): 8 to 10 s each on 4 vCPUs, summing to 36 s."]}}], "notes_on_the_results": {"notes": ["With 2% less and more volume (steps of 0.02 in ln V), and the shape and atoms relaxed, the pressure changes by +0.70 and −0.64 GPa, which is a bulk modulus of 33.4 GPa. Each 1% of volume changes a by 0.37%, b by 0.36% and c by 0.29%, and the angles too.", "The r²SCAN+rVV10 gap changes by −42 meV when squeezed and by +37 meV when stretched, so dE/d ln V is 1.95 eV and dE/dP is −58.4 meV per GPa.", "The least direct gap changes by +33 meV when squeezed and by −34 meV when stretched, so its dE/d ln V is −1.68 eV and its dE/dP is 50.2 meV per GPa."]}, "run_times": {"this_property": ["Our DFT code, r²SCAN+rVV10 relaxation in a fixed cell, 9 runs (7 atoms, 180 k-points): from 14 s (1 step) to 39 s (5 steps) on 16 vCPUs (AMD EPYC), summing to 4.1 min.", "Our DFT code, r²SCAN+rVV10 single point with band energies, 3 runs (7 atoms, 48 k-points): from 8 s (bands at 97 k-points) to 12 s (bands at 98 k-points) on 16 vCPUs (AMD EPYC), summing to 31 s.", "Together these used 74 vCPU-minutes."]}}